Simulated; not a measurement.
{"film": "amorphous In–Ga oxide (In:Ga = 3:1)", "defect": "an oxygen vacancy", "series": "Oxygen vacancies in amorphous In–Ga oxide (In:Ga = 3:1), from site to site", "method": "Plane-wave PAW DFT in our DFT code, at the one k-point (¼, ¼, ¼) and at the film's own fixed lattice. r²SCAN found the structures, with the middle of a smooth cutoff at 330 eV in the searches and then at 540 eV. HSE06, DD-PBE0 and HISS are single points at those structures, at 510 eV. DD-PBE0 has 1/ε∞ = 0.255 of exact exchange, by the film's calculated ε∞, and HISS is a double range-separated hybrid. An even number of electrons was relaxed without spin, and then tested for a lower magnetic state in r²SCAN, but in the hybrids only at saddles with a narrow gap. \"HSE06, relaxed\" is no single point, but has each structure converged again in HSE06. At each charge DFT relaxed starting structures about the site, and for a full shell that stayed there a learned potential proposed more. The lowest form at the site was taken, which needn't be the lowest in the cell. Where hops were searched, it then settled, step by step, into any lower minimum that it reaches with its electrons kept, either over less than 0.2 eV or, if that minimum is no hop away, by a way no higher than its lowest hop. Values are for the settled form unless they say otherwise. A vacancy lies at that O site of the perfect film which is left over when all O are matched to those by the least movement, so it can move while trapped electrons stay on some of the same metals. An ionised one often settles at another site, and its main level then includes that move. Annealing, which wasn't done, would let an ionised one find lower sites and the glass close up further about it, and so raise its levels. A formation energy has the Fermi level at the conduction edge, counts O from ½O₂ and H from ½H₂ at rest, and has Kumagai and Oba's correction for a charge's images. A level (q/q′) is the Fermi level at which those charges tie. Levels are counted from the same method's conduction edge in the perfect cell, with its atoms at rest, so a negative one is in the gap and a positive one in the band. That edge is at Γ, from a 2×2×2 mesh. Electrons that spread over more than a quarter of the atoms are the band's, and give no value. Atoms' shares and charges, lengths and harmonic wavenumbers are r²SCAN's. A free energy adds the ideal gas and three modes for each atom that comes or goes, and no other change in the film's vibrations or edges. To see whether the glass itself had relaxed, each full shell's form was undone, with any missing O put back in the best of up to 25 holes. A form one hop away wasn't, and may include such a gain. It's the end of one of the lowest few hops, and others may end lower. In, Ga and Zn count as bonded to O within 2.65, 2.35 and 2.5 Å, and to H within 2.45, 2.2 and 2.25. A bond to O is broken or made if it passes that by 0.15 Å on both sides. Coordinates are in Å from the O, the vacant site, the H or the middle of two H.", "film's_making": "The film is modelled by 8 cubic, periodic and stoichiometric cells of 180 atoms, with no surface and no hydrogen of their own. A learned potential cooled each from a melt, at 10 K/ps from 1,900 to 700 K, at no pressure. r²SCAN relaxed the cells to zero pressure, though a cube keeps a shear stress of about 1 GPa, and aged them: it put a vacancy (neutral, and +2) or a proton at each O, or a hydride beside each metal atom, relaxed, undid that and relaxed again, and kept any form that was over 0.04 eV lower with no O–O or metal–metal bond. A wider search can still find lower ones. A sputtered or ALD film isn't made so, and its structure may differ.", "known_errors": "At 34 sites r²SCAN's search was repeated with twice the effort and another seed. Of their 60 forms, 49 kept their energy within 0.05 eV. Seven came out lower, by up to 0.4 eV (about 30% of r²SCAN's gap), and four higher, by up to 0.75. Forms in five compositions were relaxed again in cells eight times as large, in r²SCAN at the lower cutoff and with no new search. Some bare vacancies then gave their electrons to the band, and fell by 0.4 to 1.5 eV (30% of r²SCAN's gap or more), so the small cell can hold forms that a film wouldn't. They were all three neutral ones whose filled level lay within 0.3 eV of the conduction edge, three of 13 from there to 0.7, and seven of nine at +1 within 0.6, but none of 13 deeper forms. With electrons kept at the defect, 39 levels moved by 0.05 eV (root mean square; 4% of that gap), and 81 formation energies by 0.06, but 20 others, in which more than five atoms move over 0.5 Å, by 0.18 (15%). At the same structures, 16 r²SCAN levels differed in VASP by 0.04 eV, and 40 formation energies by 0.07 (root mean squares; 3 and 5% of the gap). From each method's conduction edge, 29 levels lay on average 0.57 eV higher in r²SCAN than in the RPA with G₀W₀'s edge, and 0.40 higher in HSE06 (19 and 14% of G₀W₀'s gap). DD-PBE0's and HISS's differed from the RPA's by 2 and 5% of it (root mean squares), though their gaps are 17% wider. Where the ionised vacancy barely stays at its site, how far it settles depends on the search. ", "lab_check": "We found no measured thermodynamic level or formation energy of this defect in an amorphous film, so those and their trends with composition are unchecked. In crystalline ZnO, each method makes the vacancy deep, with no stable +1 charge, as is observed. Its filled level's depth there was 32% (1.0 eV) less than its absorption peak's energy in HSE06, which misses our bar of 0.8 eV, and 9 to 11% less in DD-PBE0 and HISS. With no bar set, 53 neutral vacancies' filled levels in amorphous InGaZnO₄ were compared with the mean optical depths of states in two sorts of transistor, which were put down to vacancies only by comparison with DFT. On average HSE06's were 17 and 31% too shallow, DD-PBE0's 36 and 13% too deep, and HISS's within 15%. HSE06's gap of amorphous InGaZnO₄ is 21% under measured ones, and DD-PBE0's and HISS's are 8 to 9% over.", "cell": {"atoms": "In54 Ga18 O108", "side_Å": 13.28, "film's_density_g/cm³": 6.51}, "site": "cell 6, site 129 (In4), an O that was chosen at random, apart from its cell's others", "that_O_in_the_perfect_film": {"its_metals_(and_how_many_O_each_has)": "In at 2.08 Å (5 O), In at 2.14 Å (6 O), In at 2.28 Å (7 O), In at 2.36 Å (6 O)", "Bader_charge_e": -1.29, "electron's_potential_energy_over_the_mean_at_O_eV": 0.01, "atoms_within_3.5_Å_xyz": "O 0.00 0.00 0.00; In -0.95 -1.80 0.39; In 1.84 0.38 1.03; In -1.54 1.37 0.98; In -0.31 0.79 -2.20; O 0.53 2.15 1.50; O -1.15 2.32 -1.00; O -2.38 -0.68 1.38; O -2.14 -0.34 -2.01; O 1.51 1.86 -1.73; O 2.74 -1.18 -0.21; O 0.51 -3.11 -0.40; O 0.31 -1.17 -3.02; O 1.67 -1.78 2.26; In 0.76 3.23 -0.41; In 1.81 -2.27 -1.91"}, "cell's_gap_eV": {"r²SCAN": 1.39, "HSE06": 2.37, "DD-PBE0": 3.1, "HISS": 3.29, "HSE06, relaxed": 2.41}, "calculated_static_permittivity_in_the_correction": 15.0, "charges": [{"charge": "+2", "starting_structures": "27, of which 1 went to another place or bonding", "has_settled_at_another_O_site": {"its_metals_(and_how_many_O_each_has)": "Ga at 2.05 Å (5 O), In at 2.12 Å (5 O), In at 2.15 Å (6 O), In at 2.16 Å (6 O)", "Bader_charge_e": -1.29, "electron's_potential_energy_over_the_mean_at_O_eV": -0.08}, "from_the_chosen_site_Å": 3.18, "film's_change": {"furthest_move": "O by 2.59 Å", "move_over_0.5_Å": "8 O and 3 In", "bonds_broken": "5 In–O and 2 Ga–O", "bonds_made": "7 In–O"}, "atoms_within_3.5_Å_xyz": "In 1.27 -0.57 1.26; O 0.12 -1.94 -0.12; In -1.58 1.48 0.52; O 2.20 -0.21 -0.53; O -1.10 0.01 2.13; Ga -1.67 -1.72 -0.22; O -2.34 -0.05 -0.62; In 1.45 1.54 -1.43; O 0.05 2.57 -0.05; O 1.21 1.34 2.27; O 0.88 -0.72 -3.07; In 1.66 -2.24 -1.76; O -0.22 1.96 -2.81", "formation_energy_eV": {"r²SCAN": 2.99, "HSE06": 3.22, "DD-PBE0": 3.88, "HISS": 4.48, "HSE06, relaxed": 3.27}, "of_which_the_images'_correction_in_r²SCAN_eV": 0.4, "a_lower_form_one_hop_away": {"hop": "the vacancy moves", "barrier_in_r²SCAN_eV": 0.23, "formation_energy_eV": {"r²SCAN": 2.4, "HSE06": 2.37, "DD-PBE0": 3.02, "HISS": 3.28, "HSE06, relaxed": 2.41}}, "formation_energy_at_the_chosen_site,_before_it_settles_eV": {"r²SCAN": 3.12, "HSE06": 3.19, "DD-PBE0": 3.86, "HISS": 4.26, "HSE06, relaxed": 3.23}}, {"charge": "+1", "starting_structures": "3, of which 3 gave electrons to the conduction band", "no_form": "r²SCAN found none here, and the hybrids weren't tried."}, {"charge": "0", "starting_structures": "34", "trapped_electrons": {"of_the_highest_filled_level": "In with 4 O has 17% (and gains 0.55 e), In with 5 O has 13% (and gains 0.40 e)", "closest_of_those_metals": "In–In at 3.24 Å, against 3.60 in the perfect film"}, "film's_change": {"furthest_move": "In by 0.25 Å"}, "atoms_within_3.5_Å_xyz": "In -0.76 -1.64 0.39; In 1.75 0.31 1.02; In -1.65 1.43 1.06; In -0.33 0.89 -2.40; O 0.44 2.08 1.48; O -1.15 2.21 -0.95; O -2.33 -0.62 1.37; O 1.48 1.74 -1.66; O -2.10 -0.29 -2.01; O 2.72 -1.20 -0.23; O 0.55 -3.12 -0.41; O 0.30 -1.15 -3.03; In 0.75 3.19 -0.39; O 1.72 -1.86 2.30", "trapped_electrons'_Kohn–Sham_level_eV": {"r²SCAN": -0.19, "HSE06": -0.57, "DD-PBE0": -1.23, "HISS": -0.94, "HSE06, relaxed": -0.97}, "formation_energy_eV": {"r²SCAN": 3.63, "HSE06": 3.4, "DD-PBE0": 3.45, "HISS": 3.93, "HSE06, relaxed": 3.34}, "a_lower_form_one_hop_away": {"hop": "the vacancy moves", "barrier_in_r²SCAN_eV": 1.07, "formation_energy_eV": {"r²SCAN": 3.25, "HSE06": 3.05, "DD-PBE0": 3.07, "HISS": 3.5, "HSE06, relaxed": 3.04}}}], "level_(+2/0)_from_the_conduction_edge_eV": {"r²SCAN": 0.32, "HSE06": 0.09, "DD-PBE0": -0.22, "HISS": -0.28, "HSE06, relaxed": 0.04}, "that_level_with_the_lower_forms_one_hop_away_eV": {"r²SCAN": 0.43, "HSE06": 0.34, "DD-PBE0": 0.02, "HISS": 0.11, "HSE06, relaxed": 0.31}, "stable_charge_at_the_conduction_edge,_before_any_hop": {"r²SCAN": "+2", "HSE06": "+2", "DD-PBE0": "0", "HISS": "0", "HSE06, relaxed": "+2"}, "those_methods_agree_on_it": false, "levels_with_every_charge_at_the_chosen_site_eV": {"(+2/0)": {"r²SCAN": 0.25, "HSE06": 0.11, "DD-PBE0": -0.2, "HISS": -0.16, "HSE06, relaxed": 0.06}}, "notes": ["At charge 0, in r²SCAN, the highest filled level lies over the conduction edge or within 0.3 eV of it, so in a larger cell the band may take its electrons.", "At charge 0, r²SCAN's search found a way under 0.2 eV high on which it gives electrons to the conduction band.", "In DD-PBE0 and HISS, the other charge is the stable one after that hop."], "note_on_the_runs": "A run of rough relaxations has up to four, with the time of all and the steps of the longest.", "run_times": ["rough r²SCAN relaxations of a search, in our DFT code, 42 runs (179 to 180 atoms): 70 to 1,062 s each on 8 vCPUs (AMD EPYC, Intel Xeon).", "relaxations with a learned potential, and not DFT, 2 runs (179 atoms): 7 to 11 s each on one shared H100.", "r²SCAN relaxation and single point, in our DFT code, 4 runs (179 to 180 atoms): 194 to 316 s each on 8 vCPUs (AMD EPYC).", "single points in HSE06, DD-PBE0, HISS, with the search for lower states, in our DFT code, 4 runs (179 to 180 atoms): 37 to 40 s each on one H200.", "HSE06 relaxation and single point, in our DFT code, 4 runs (179 to 180 atoms): 20 to 22 s each on one H200.", "the molecule O₂ in each method, in our DFT code (2 atoms): 43 s on one H200.", "r²SCAN force constants by finite differences, in our DFT code (180 atoms): 265 s on 8 vCPUs (AMD EPYC).", "single points in r²SCAN, HSE06, DD-PBE0, HISS, with the search for lower states, in our DFT code (180 atoms): 144 s on one H200.", "single points in HSE06, with the search for lower states, in our DFT code (180 atoms): 40 s on one H200."]}